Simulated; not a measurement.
{"formula": "Li2In", "space_group": "Cmcm", "property": "surface energy and work function", "of": {"face": "(0 1 0)", "terminations": ["half a plane of Li, with Li at 0.16 Å beneath it as cut", "half a plane of Li, with LiIn at 1.54 Å beneath it as cut"]}, "method": {"name": "r²SCAN on a slab", "program": "dft", "known_error": "In our r²SCAN tests, work functions were 0.2 eV too low on average and up to 0.7 (37 faces of 16 crystals), and five elements' mean surface energies within 21% of measurement; compounds' are untested."}, "notes": ["The surface stress is rough: in our test on one face of a metal, it went from 0.8 to 1.9 N/m with the mesh and the thickness.", "The cut leaves half of one plane on each side, and a face that ends in a whole plane can have very different values.", "The cut breaks 29.1 Li–In (2.82 to 3.28 Å) and 26.8 Li–Li (2.82 to 3.35 Å) bonds per nm², for the two new faces together.", "The slab's two sides differ, so its energy and stress are their means, and any pair of numbers is in the order of the terminations.", "The slab is bare and stoichiometric. A learned potential (PET-OMat) chose its cut and starting positions, from which r²SCAN relaxed it, with its middle held. A reconstruction may have been missed, and no other thickness was tried."], "caution": "The crystal's structure or ground state is in some doubt; see the notes after the results.", "structure": {"cell": {"a": 4.736, "b": 9.968, "c": 4.724}, "sites": [["Li", "4c", 0, 0.0895, 0.25], ["Li", "4c", 0, 0.7422, 0.25], ["In", "4c", 0, 0.4132, 0.25]], "relaxed_in": "r²SCAN", "starting_structure": "a calculated one from the Materials Project", "slab": {"atoms": 36, "thickness_A": 15.0, "surface_cell": {"a": 4.72, "b": 9.47, "gamma": 90.0}}}, "values": {"mean_surface_energy_J_per_m2": 0.79, "work_function_eV": [2.87, 3.08], "mean_tensile_surface_stress_averaged_over_directions_N_per_m": 0.5, "outer_atoms_move_out_from_slab_middle_A": [{"Li": -0.08}, {"Li": 0.07}]}, "ground_state": {"method": "r²SCAN", "program": "dft", "energy_above_hull_meV_per_atom": 0, "magnetic_order": "none"}, "notes_on_the_results": {"notes": ["Another cut of this face gives 0.77 J/m², as the mean of its two sides.", "The remaining notes are on the crystal's structure and ground state.", "Learned potentials relaxed some other structures of this formula and put them higher, and DFT didn't calculate them, so one may still be lower."]}, "run_times": {"this_property": ["The learned potential PET-OMat, first guess at the structure, which DFT may not use (6 atoms): 7 s on 4 vCPUs (AMD EPYC).", "The learned potential PET-OMat, screening and relaxations of candidate slabs, 3 runs (at most 112 atoms): from 24 s (1 face) to 3.0 min (14 faces) on 16 vCPUs (Intel Xeon), summing to 3.9 min.", "r²SCAN relaxation in a fixed cell, 4 runs (cell with vacuum, 4 steps): from 11 s (18 atoms, 64 k-points) to 38 s (36 atoms, 32 k-points) on 16 vCPUs (AMD EPYC), summing to 94 s.", "r²SCAN single point, 8 runs: from 8 s (6 atoms, 2,016 k-points) to 39 s (36 atoms, 72 k-points, cell with vacuum) on 16 vCPUs, summing to 2.2 min.", "Together these used 2.1 vCPU-hours.", "These runs were for 4 cuts of its faces together."]}}